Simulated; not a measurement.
{"formula": "La3Rh2Zn4", "space_group": "C2/m", "property": "optical response and colour of a metal", "method": {"name": "r²SCAN", "program": "dft", "known_error": "In our tests on 21 metals, its reflectance near 633 nm missed the measured one by 4 percentage points in the median, but by 19 to 28 in copper, TiN and AuAl₂, and in an earlier test by 38 in VN."}, "notes": ["The spectrum is that of independent particles, without local fields or spin–orbit coupling. The free electrons' damping isn't calculated, but taken as 0.1 eV. The transitions between bands are smeared by 0.1 eV, and their lifetimes, which would smooth peaks and dips, are left out.", "A reflectance is a flat surface's at normal incidence, and the colour is that of its mirror reflection in daylight. They and ε are means over polarisations. The film is free-standing and has that mean ε, and the sunlight is AM1.5G. The sphere is far smaller than the wavelength, and a value for a range is a mean over photon energy. The dip is the lowest clear local minimum from 390 to 750 nm, and its place is only rough.", "r²SCAN misplaces the f levels of La, so the transitions from or to them are unreliable.", "The lowest plasmon is taken as the first energy at which ε₁ rises through zero with an ε₂ under 2, or under 5 if that zero is sharp. The strongest peak of energy loss can lie far higher. Over 8 eV ε₁ often grazes zero, so the plasmon can be many eV wide, and another zero could have counted. Its energy hasn't been tested against measurement."], "values": {"unscreened_plasma_energy_of_free_electrons_eV": 3.67, "least_unscreened_plasma_energy_over_polarisations_eV": 3.08, "polarisation_of_plasmon_and_onset": "in the direction in which the crystal conducts best", "lowest_plasmon_eV": 11.77, "interband_onset_eV": null, "reflectance_percent": {"450 nm": 53, "550 nm": 52, "633 nm": 54, "650 nm": 56}, "permittivity_at_633_nm": {"ε1": -4.0, "ε2": 14}, "dip_in_reflectance": {"wavelength_nm": 580, "reflectance_percent": 50}, "interband_ε2": {"0.5 eV": 97, "0.75 eV": 64, "1 eV": 35, "1.25 eV": 28, "1.5 eV": 22, "2 eV": 14, "3 eV": 13, "5 eV": 5.3}, "plasmonic_quality_−ε1/ε2_at_633_nm": 0.28, "colour_CIELAB": {"L*": 77, "a*": 0, "b*": -1, "C*": 1}, "sunlight_absorbed_by_an_opaque_piece_percent": 37, "daylight_through_a_10_nm_film_percent": 28, "width_of_hyperbolic_range_eV": 0.0, "absorption_of_a_small_sphere_in_water_um2_per_um3": {"400 to 700 nm": 18, "700 to 1350 nm": 5.5}, "mean_interband_ε2_from_800_to_2500_nm": 45}, "structure": {"cell": {"a": 11.56, "b": 4.203, "c": 8.763, "beta": 110.65}, "sites": [["La", "2a", 0, 0, 0], ["La", "4i", 0.3142, 0, 0.35], ["Rh", "4i", 0.3869, 0, 0.7315], ["Zn", "4i", 0.0339, 0, 0.3714], ["Zn", "4i", 0.2773, 0, 0.9437]], "relaxed_in": "r²SCAN", "starting_structure": "a calculated one from the Alexandria database"}, "ground_state": {"method": "r²SCAN", "program": "dft", "energy_above_hull_meV_per_atom": 40, "magnetic_order": "none"}, "notes_on_the_results": {"notes": ["The free electrons' plasma energy is 3.67 eV (4.3 along b, 3.5 at 15° from c and 3.1 at 36° from a). The plasmon is given for light polarised in the direction in which the crystal conducts best. With the transitions between bands, the lowest plasmon lies at 11.77 eV, where that polarisation's ε₁ rises through zero and ε₂, with the free electrons' part, is 0.90.", "For light polarised in the direction in which the crystal conducts best, the ε₂ of the transitions between bands is already over 1 at 0.3 eV, the lowest energy that is looked at, so no onset is given. A clear window, in which it stays under 1 just above the plasmon, is looked for only where the plasmon lies under 5 eV.", "At 633 nm, depending on the polarisation, the reflectance runs from 51 to 58%, a contrast of 7 points.", "The absorption of a small sphere of it in water has no strong, clear peak between 0.5 and 5 eV, but rises to 87 μm² per μm³ by 5 eV. The sphere's plasmon needs ε₁ near −3.5 and a small ε₂.", "From 2.08 eV to 2.81 eV, ε₁ is negative for one polarisation and positive for another, and that is the widest of several such stretches. But to count as hyperbolic it has to be larger in size than ε₂ in both, and no such range is 0.05 eV wide. Within that stretch it comes nearest at 2.24 eV, where ε is −4.8 + 20i along b and 2.0 + 13i at 20° from a."]}, "run_times": {"this_property": ["r²SCAN single point with independent-particle optics (9 atoms, 375 k-points, 163 bands, k·p interpolation between the k-points): 61 s on 16 vCPUs (AMD EPYC)."]}}